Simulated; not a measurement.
{"formula": "PrGaO3", "space_group": "Pnma", "property": "band gap under pressure", "method": {"name": "r²SCAN, from cells of slightly less and more volume with the shape and atoms relaxed, at 0 K", "program": "our DFT code", "known_error": "In our tests of r²SCAN on nine mostly stiff crystals without moments, the gap's dE/d ln V was on average 1.0 eV from the measured one and its dE/dP 7 meV per GPa, though a soft crystal's error per GPa can be many times that; none of those tests used our PAW files with 4f in the core."}, "notes": ["With 4f held in the core, the band edges are those of the other electrons, and the real crystal may have a 4f level between them.", "The remaining notes are on the crystal's structure and ground state.", "Pr is calculated as trivalent, with its 4f electrons held in the core, so their moment and levels are left out. Its PAW file is pslibrary's, regenerated with an added f projector that was set by agreement with VASP.", "Pr's filled 4f level can really lie above the anions' bands, and narrow the gap greatly.", "The gap in r²SCAN is usually too narrow, unless a real 4f level lies inside it."], "caution": "The crystal's structure or ground state is in some doubt; see the notes after the results.", "values": {"gap_slope_with_pressure_meV_per_GPa": 64.8, "gap_slope_with_log_volume_eV": -11.7, "least_direct_gap_slope_with_log_volume_eV": -9.58, "hydrostatic_bulk_modulus_GPa": 180}, "structure": {"cell": {"a": 5.505, "b": 7.757, "c": 5.477}, "sites": [["Pr", "4c", 0.0358, 0.25, 0.4913], ["Ga", "4a", 0, 0, 0], ["O", "4c", 0.4863, 0.25, 0.5746], ["O", "8d", 0.2178, 0.5403, 0.7187]], "relaxed_in": "r²SCAN", "starting_structure": "a calculated one from the Materials Project"}, "ground_state": {"method": "r²SCAN", "program": "our DFT code", "energy_above_hull_meV_per_atom": 0, "band_gap_eV": 4.5, "magnetic_order_without_4f_moments": "none"}, "notes_on_the_results": {"notes": ["With 2% less and more volume (steps of 0.02 in ln V), and the shape and atoms relaxed, the pressure changes by +3.77 and −3.45 GPa, which is a bulk modulus of 180 GPa. Each 1% of volume changes a by 0.46%, b by 0.33% and c by 0.21%.", "The r²SCAN gap changes by +232 meV when squeezed and by −236 meV when stretched, so dE/d ln V is −11.69 eV and dE/dP is 64.8 meV per GPa.", "The least direct gap changes by +188 meV when squeezed and by −195 meV when stretched, so its dE/d ln V is −9.58 eV and its dE/dP is 53.1 meV per GPa.", "The remaining notes are on the crystal's structure and ground state.", "Only estimates put some other structures of this formula higher, so one may still be lower. They rest partly on a stored DFT result in VASP's r²SCAN, shifted by a fit to the scale of our DFT code's r²SCAN, and partly on structures that a learned potential relaxed, and DFT didn't."]}, "run_times": {"this_property": ["Our DFT code, r²SCAN relaxation in a fixed cell, 6 runs (20 atoms, 180 k-points): from 13 s (2 steps) to 19 s (4 steps) on 16 vCPUs (AMD EPYC), summing to 1.7 min.", "Our DFT code, r²SCAN single point with band energies, 2 runs (20 atoms, 36 k-points, bands at 55 k-points): 6 to 10 s each on 16 vCPUs (AMD EPYC).", "Our DFT code, r²SCAN single point with band energies (20 atoms, 36 k-points, bands at 41 k-points): 19 s on 4 vCPUs (AMD EPYC).", "Together these used 33 vCPU-minutes."]}}